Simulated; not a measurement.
{"formula": "Co2(PO4)(OH)", "space_group": "Pnnm", "property": "a calculation that gave no result", "of": {"calculation": "magnetocrystalline anisotropy", "settings": {"functional": "r2SCAN", "self-consistent": false}}, "method": {"name": "magnetocrystalline anisotropy, for the crystal as relaxed in r²SCAN+U (U = 2.3 eV on Co)", "program": "dft"}, "notes": ["The remaining notes are on the crystal's structure and ground state.", "In our tests on oxides, the gap in r²SCAN with a U missed measured ones by 0.5 eV on average, and was about as often too wide as too narrow.", "r²SCAN+U can choose the wrong magnetic order, or give one to a crystal that really has none."], "structure": {"cell": {"a": 8.111, "b": 8.336, "c": 5.983}, "sites": [["Co", "4e", 0, 0, 0.2458], ["Co", "4g", 0.1398, 0.3712, 0], ["H", "4g", 0.2263, 0.0833, 0], ["P", "4g", 0.2472, 0.7418, 0], ["O", "4g", 0.1088, 0.6139, 0], ["O", "4g", 0.1154, 0.1251, 0], ["O", "4g", 0.4119, 0.6479, 0], ["O", "8h", 0.2312, 0.849, 0.2091]], "relaxed_in": "r²SCAN+U (U = 2.3 eV on Co)", "starting_structure": "a calculated one from the Materials Project"}, "ground_state": {"method": "r²SCAN+U", "program": "dft", "energy_above_hull_meV_per_atom": 0, "magnetic_order": "antiferromagnetic"}, "notes_on_the_results": {"notes": ["The anisotropy is not settled, since the spins' response to spin–orbit coupling comes out unstable. An unstable response may be the method's fault, or the calculated collinear order may be no minimum."]}, "run_times": {"this_calculation": ["r²SCAN single point with force-theorem magnetic anisotropy, stopped by an error, 3 runs (36 atoms, 36 k-points, spin-polarised): 87 s to 3.3 min each on 16 vCPUs (AMD EPYC), summing to 6.5 min."]}}